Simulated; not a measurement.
{"formula": "Pd", "space_group": "Fm-3m", "property": "the elastic constants, and the bulk, shear and Young's moduli", "method": {"name": "small strains, starting from the crystal as relaxed in r²SCAN+D4", "program": "our DFT code", "run_in": "r²SCAN+D4", "as_run": ["Our DFT code strained the relaxed crystal, in r²SCAN+D4."], "in_general": "The cell is strained slightly along each independent direction, its atoms are relaxed, and the elastic constants are read from the stresses, in the ground state's own method and magnetic order. The moduli are Hill's means for a dense polycrystal at 0 K. They say how a perfect crystal gives at first, and nothing of when it yields or breaks. Our DFT code, VASP or ABINIT gives the forces and stresses, and our own scripts fit the constants to them. Outside our DFT code they also relax the atoms, and they correct VASP's stress for its cutoff."}, "notes": ["Our DFT code strained the relaxed crystal, in r²SCAN+D4."], "structure": {"cell": {"a": 3.902}, "sites": [["Pd", "4a", 0, 0, 0]], "relaxed_in": "r²SCAN+D4", "starting_structure": "a measured one from the Crystallography Open Database"}, "values": {"bulk_modulus_in_GPa": 190, "shear_modulus_in_GPa": 60, "Young's_modulus_in_GPa": 163}, "notes_on_the_results": {"notes": ["Elastic constants in GPa (atoms relaxed under strains of about 2%): C₁₁ = 243, C₁₂ = 164, C₄₄ = 80.0.", "A polycrystal, by Hill's mean: bulk modulus 190 GPa, shear modulus 60.1 GPa, Young's modulus 163 GPa, Poisson's ratio 0.36.", "A scan of these strained cells with the program dftd4 found no sharp step in D4."]}, "run_times": {"this_calculation": ["Our DFT code, r²SCAN+D4 relaxation in a fixed cell for the elastic constants, 2 runs (1 atom, 29×29×29 k-mesh, spin-polarised, 1 step): 22 to 29 s each on 16 vCPUs (AMD EPYC).", "Our DFT code, r²SCAN+D4 relaxation in a fixed cell for the elastic constants (1 atom, 29×29×29 k-mesh, spin-polarised, 1 step): 12 s on 4 vCPUs (AMD EPYC).", "dftd4, D4 dispersion coefficients under strain (1 atom): 1 s on 4 vCPUs (Intel Xeon).", "Together these used 14 vCPU-minutes."]}}